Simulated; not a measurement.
{"formula": "Ca2Cu2In", "space_group": "Immm", "property": "Bader charges", "method": {"name": "r²SCAN, with Bader's analysis of the density", "program": "our DFT code", "known_error": "In our tests on over 100 crystals, our DFT code's and VASP's mean charges of an element differed by 0.01 e in the median, and by about 0.3 e at most, in perchlorates, where our DFT code's match a calculation with all the electrons."}, "notes": ["A Bader charge is not an oxidation state: in a salt it's usually smaller, and in an alloy it also counts how the atoms share the space.", "Our own script averages the atoms' charges, and gives any maximum of the density on a bond between two like atoms of a non-metal or metalloid to those atoms.", "Electrons between the atoms, as in an electride, count as an atom's unless the density has a maximum there."], "structure": {"cell": {"a": 4.347, "b": 5.742, "c": 8.93}, "sites": [["Ca", "4i", 0, 0, 0.2981], ["Cu", "4g", 0, 0.285, 0], ["In", "2b", 0, 0.5, 0.5]], "relaxed_in": "r²SCAN", "starting_structure": "a calculated one from the Open Quantum Materials Database"}, "values": {"mean_charges_e": {"Ca": 1.33, "Cu": -0.84, "In": -0.99}, "mean_basin_volumes_Å3": {"Ca": 15.1, "Cu": 23.6, "In": 34.0}}, "ground_state": {"method": "r²SCAN", "program": "our DFT code", "energy_above_hull_meV_per_atom": 22, "magnetic_order": "none"}, "run_times": {"this_property": ["Our DFT code, r²SCAN single point with Bader charges (5 atoms, 864 k-points): 18 s on 4 vCPUs (AMD EPYC)."]}}